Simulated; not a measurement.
{"formula": "CaGa2Se4", "space_group": "I422", "property": "point defect", "of": {"defect": "interstitial Se"}, "method": {"name": "r²SCAN+rVV10 supercell at one k-point, searched from several starting structures in PBEsol, corrected for its size, and set against HSE06's band edges", "program": "VASP 6.6.1, with our DFT code for the band edges and the permittivity, and pydefect 0.10.1 for the correction"}, "notes": ["Charges from +2 to −2 were calculated, in a supercell of 56 atoms whose images lie 12.3 Å apart. There, at one mean-value k-point, away from Γ, VASP relaxed 17 defect structures with PBEsol, and then, with r²SCAN+rVV10, the best at each charge that the defect held. A relaxation stops, often at its first step in the second functional, once it is predicted to gain under 4 meV more in the first or 8 meV in the second, and that gain is counted. One that runs out of steps may have up to 50 meV left. The size correction (after Kumagai and Oba) uses a static permittivity of 11.6 to 18.2 by axis.", "The remaining notes are on the crystal's structure and ground state.", "The gap in r²SCAN+rVV10 is typically 20 to 30% too narrow, by our tests."], "caution": "Some of these results are doubtful; see the notes after them.", "structure": {"cell": {"a": 7.487, "c": 6.196}, "sites": [["Ca", "2a", 0, 0, 0], ["Ga", "4c", 0, 0.5, 0], ["Se", "8j", 0.1749, 0.6749, 0.25]], "relaxed_in": "r²SCAN+rVV10", "starting_structure": "a calculated one from the Alexandria database"}, "values": {"host_band_gap_eV": 2.63, "stable_charges": [2, 1, 0, -1, -2], "transition_levels": [{"charges": "+2/+1", "above_valence_band_eV": 1.29, "below_conduction_band_eV": 1.33}, {"charges": "+1/0", "above_valence_band_eV": 1.95, "below_conduction_band_eV": 0.67}, {"charges": "0/-1", "above_valence_band_eV": 2.05, "below_conduction_band_eV": 0.57}, {"charges": "-1/-2", "above_valence_band_eV": 2.48, "below_conduction_band_eV": 0.15}], "formation_energy_with_fermi_level_at_valence_band_top_eV": {"+2": -1.52, "+1": -0.22, "0": 1.73, "-1": 3.78, "-2": 6.26}, "formation_energy_with_fermi_level_in_mid_gap_eV": 1.09, "growth_for_these_energies": {"favours_the_defect": "most", "chemical_potentials_from_elements_at_0_K_eV": {"Se": 0.0}, "in_equilibrium_with": ["the phases into which the crystal would decompose, in its place", "elemental Se"]}, "opposite_growth": {"chemical_potentials_from_elements_at_0_K_eV": {"Se": -0.77}, "in_equilibrium_with": ["the phases into which the crystal would decompose, in its place", "solid Ga₂Se₃ from the Materials Project", "solid GaSe from the Materials Project"], "adds_to_formation_energy_eV": 0.77}, "unpaired_electrons": {"+2": 0, "+1": 1, "0": 0, "-1": 1, "-2": 0}, "capture_of_a_carrier": {"charge_before": 2, "captures": "electron", "zero_phonon_line_eV": 1.34, "relaxation_energy_eV": 0.86, "mean_phonon_energy_meV": 12, "huang_rhys_factor": 74.4, "classical_barrier_to_nonradiative_capture_eV": 0.07, "emission_peak_if_radiative_eV": null, "emission_width_at_300_K_eV": null}}, "ground_state": {"method": "r²SCAN+rVV10", "program": "our DFT code", "energy_above_hull_meV_per_atom": 34, "magnetic_order": "none"}, "notes_on_the_results": {"notes": ["Aligned by the mean electrostatic potential, HSE06's valence-band top lies 0.27 eV below r²SCAN+rVV10's, and its conduction-band bottom 0.32 eV above r²SCAN+rVV10's, whose gap is 2.04 eV with the supercell's settings. Unless it is said below, a deep level stays put while those edges move, so its depth changes by that edge's shift.", "At a charge of −2, it has 2 Ca at 2.66 Å. At a charge of −1, with one unpaired electron and 69% of the atoms' spin on one Se, it has 2 Ca at 2.77 Å and 6 Se at 3.28 to 3.35 Å. At a charge of 0, it has 2 Se at 2.42 to 2.77 Å, 1 Ga at 2.64 Å and 1 Ca at 2.86 Å, and one Ca atom has moved 0.9 Å away from it. At a charge of +1, with one unpaired electron and 53% of the atoms' spin on one Se, it has 4 Se at 2.66 to 3.03 Å and 1 Ca at 2.89 Å, and one Ca atom has moved 3.0 Å away from it. At a charge of +2, it has 4 Se at 2.67 to 2.70 Å, and one Ca atom has moved 2.9 Å away from it.", "These energies put the crystal 25 meV per atom above its competing phases of other formulas, which is within the functional's error, so it is taken as level with them, which narrows the chemical potentials' range or fixes them.", "At a charge of +2 the defect can capture an electron from the conduction-band bottom, which frees 1.34 eV. The atoms then move, by 8.9 amu^½ Å in mass-weighted distance, and give 0.86 eV to phonons, so the emission peaks at 0.47 eV. Of that relaxation, 0.11 eV is the correction for the cell's size, mostly for the ions' polarisation beyond it. The motion and its forces are only those within the cell. By the forces that set off that motion, the phonons' mean energy is 12 meV, and so the Huang–Rhys factor is 74. That makes the band 0.24 eV wide at half its height in the cold, and 0.50 eV at 300 K. The two states' parabolas cross 0.07 eV up, which is the classical barrier to capture without light. Any error in HSE06's gap passes into these energies. Stiff modes rule the phonons' mean energy, so the Huang–Rhys factor is a lower bound. By these energies so much of what the capture frees goes to phonons that it would hardly give light, so its peak and width are only for information. In our tests in GaN, this method's emission peaks were 0.15 to 0.9 eV too low.", "That near the conduction-band bottom, and at so high a charge, (−1/−2) may not lie in the gap at all, given the error of the correction for the cell's size.", "With the Fermi level less than 0.76 eV above the valence-band top its energy is below zero, so it would form until it had pushed the Fermi level back.", "The level (−1/−2) lies inside r²SCAN's own conduction band, and would leave the gap if it moved with that edge to HSE06's. The charge 0 is stable by only 0.05 eV, which is within this method's error, so it may not be stable at all. Each charge's spin was chosen at a k-point that splits degenerate levels, and in PBEsol unless another came close there, so a higher one may be the true one. Only its likeliest places were calculated, so a lower one may have been missed. At a charge of +1 and +2 it has pushed one Ca so far that it may have taken that atom's site, and left that atom as the interstitial. The two may then cost less apart. Only the nearest neighbours are listed, so longer bonds may be left out. HSE06 often makes so wide a gap too narrow, by a few tenths of an eV or, in the widest, by over 2 eV, so levels may lie further from one edge or both than is given, and one just inside the true gap may be missed. The edges' error also passes into the formation energies of charged states, and of those with a shallow or localised carrier.", "The remaining notes are on the crystal's structure and ground state.", "The crystal lies 34 meV per atom above another structure of this formula, a measured one (COD 1537523) in space group Fddd."], "on_the_method": {"known_error": "This sort of defect wasn't checked systematically, but donors' levels deeper than 0.1 eV were 0.4 eV from measured ones on average, and anion vacancies' 0.6 eV; formation energies were 0.5 eV off for Schottky and Frenkel pairs, nearly all in halides, and a like calculation of neutral oxygen vacancies was 0.8 eV off."}}, "run_times": {"this_property": ["Our DFT code, r²SCAN single point, 2 runs (7 atoms): 6 s (45 k-points) and 11 s (6×6×6 k-mesh) on 4 vCPUs (AMD EPYC).", "Our DFT code, r²SCAN single point with band energies, 4 runs (7 atoms): from 4 s (5×5×5 k-mesh, bands at 4 k-points) to 14 s (45 k-points, bands at 61 k-points) on 4 vCPUs (AMD EPYC), summing to 35 s.", "Our DFT code, HSE06 single point with band energies (7 atoms, 45 k-points, bands at 6 k-points): 69 s on 16 vCPUs (Intel Xeon).", "Our DFT code, r²SCAN DFPT Γ-point phonons, permittivity and Born charges with their ground state (7 atoms, 5×5×5 k-mesh, further k-points of its own for the field's response): 53 s on 16 vCPUs (Intel Xeon).", "pydefect, finite-size charge corrections, 17 runs: 2 to 4 s each on 4 vCPUs, summing to 39 s.", "Its runs, timed or not, include those on the perfect crystal, and any on an element, but not those behind its hull of competing phases."]}}